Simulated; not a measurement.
{"material": "Al0.67Sc0.33N with Ca on 4.17% of the cation sites and Hf on 4.17% of the cation sites, stress-free", "series": ["Wurtzites with 2 Ca on cation sites and 2 Hf on cation sites, in a cell of 48 formula units, stress-free: the host changes", "Al0.67Sc0.33N with 2 X on cation sites and 2 Hf on cation sites, in a cell of 48 formula units, stress-free: the element X changes", "Al0.67Sc0.33N with 2 Ca on cation sites and 2 X on cation sites, in a cell of 48 formula units, stress-free: the element X changes", "Al0.67Sc0.33N with n Ca on cation sites and n Hf on cation sites, in a cell of 48 formula units, stress-free: the number n changes"], "method": "Plane-wave PAW DFT in our DFT code, with static nuclei, in a neutral periodic cell of 48 formula units, Al28Sc16Hf2Ca2N48. Structures were searched with the learned potential PET-MAD, which also proposed the steps, and relaxed on r²SCAN+rVV10's forces at the k-point (¼, ¼, ¼). Values in r²SCAN, PBEsol and LDA are each relaxed again in that functional, on its own lattice, and HSE06's are single points on the r²SCAN+rVV10 structures. Energies, gaps and charges are taken on four k-points that include Γ, after a search for lower electronic states, which also tries spin in the main method, and in the others if the gap is narrow. A gap is between the last filled and the first empty level there, a defect's included. The smooth cutoff is centred at 570 eV, or 510 eV in HSE06. The cell's size and c/a are free, and it keeps its hexagonal shape. The cations are in one fixed quasi-random arrangement. Coordinations are Hoppe's effective ones, with their weighted bond lengths. The dopants' and vacancies' sites aren't searched again in the reversed state, so it can differ in energy. Uniform reversal is a climbing elastic band on which the columns of atoms along c are held in step. The atoms are otherwise free. A barrier is its top over the starting state. That top wasn't tested for a second unstable direction, so a lower way may lie beside it. The polarisation is half the charge that a reversal moves along c, by Berry phases. Those phases, and the images' and the reversed state's energies, are at (¼, ¼, ¼). The steepest slope is the field along c at which the band's own path would run downhill throughout. Nothing is relaxed in a field, so it only estimates the intrinsic coercive field. Real films switch by nuclei and moving walls, at lower fields. The free path holds no atoms, and its barrier depends on the cell's size. It was searched with PET-MAD, on which its way between the saddles rests. The other methods have only the saddle that is highest in the main one.", "known_errors": ["The checks against measurements give mean differences, for r²SCAN+rVV10 unless another method is named. Our marks were set beforehand. A value's is in brackets, and changes between compositions or stresses have to be within 50% of their size, with 80% going the right way.", "The polarisation, against the remanent one of AlScN, AlBN, AlYN, AlGdN, GaScN and ZnMgO films: 7% off on 15 values (mark 10%); the changes are 37% off; 6 of 6 go the right way. This met our marks.", "The steepest slope of a uniform reversal's energy against its polarisation, in stress-free cells, against alloy films' coercive fields: 4.0 times as large on 9 values (mark 50%). This missed our marks. In clamped AlScN it's 6 times. Films switch by nuclei and moving walls.", "That slope's relative changes, against those of coercive fields: the changes are 39% off; 12 of 14 go the right way. This met our marks.", "Barriers have no measured values. Other dopants weren't checked, nor the effects of vacancies.", "VASP's r²SCAN+rVV10 differs by 1% on 6 barriers (of 228 meV per formula unit on average).", "In undoped crystals, on 24 barriers (of 409 meV per formula unit on average), the differences from the RPA are 3% for r²SCAN+rVV10, 4% for r²SCAN, 8% for PBEsol, 4% for LDA and 2% for HSE06.", "The free path is searched twice, the second time harder, and the lower sound one is kept. ", "Our DFT code warns that the Berry phases' mesh is coarse, but 2×2×4 k-points changed 7 polarisations by 0.2% at most.", "Another quasi-random arrangement of the dopants changed 12 uniform barriers by 4% on average, and 19 meV per formula unit at most."], "starting_state": {"r²SCAN+rVV10": {"a_A": 3.314, "c_A": 5.016, "c_over_a": 1.513, "mean_u": 0.3985, "least_and_most_buckling_of_a_column_A": [0.34, 0.64], "volume_per_cation_site_A3": 23.86, "by_element": {"Al": {"coordination": 4.0, "bond_A": 1.913, "bader_charge_e": 2.49}, "Sc": {"coordination": 4.0, "bond_A": 2.08, "bader_charge_e": 1.88}, "Hf": {"coordination": 4.1, "bond_A": 2.061, "bader_charge_e": 2.32}, "Ca": {"coordination": 4.0, "bond_A": 2.255, "bader_charge_e": 1.42}, "N": {"coordination": 3.7, "bond_A": 1.965, "bader_charge_e": -2.23}}}, "gap_eV": {"r²SCAN+rVV10": 3.31, "HSE06": 4.16}}, "uniform_reversal": {"by the layered hexagonal structure": {"motion": "Each buckled layer flattens, and buckles the other way.", "polarisation_uC_per_cm2": {"r²SCAN+rVV10": 103.3, "r²SCAN": 104.7, "PBEsol": 100.6}, "steepest_slope_as_a_field_there_and_back_MV_per_cm": {"r²SCAN+rVV10": [10.2, 8.9], "r²SCAN": [11.2, 10.2], "PBEsol": [6.8, 5.7]}, "r²SCAN+rVV10": {"anions'_mean_travel_against_the_cations_A": 1.009, "effective_charge_of_an_anion_over_that_travel_e": -3.05, "images": {"charge_switched_uC_per_cm2": [0.0, 6.9, 15.7, 27.6, 44.4, 67.1, 104.8, 142.5, 161.2, 177.5, 189.9, 199.3, 206.6], "largest_force_left_eV_per_A": 0.05}}, "top": {"r²SCAN+rVV10": {"a_A": 3.449, "c_A": 4.449, "c_over_a": 1.29, "mean_u": 0.5342, "least_and_most_buckling_of_a_column_A": [-0.19, -0.1], "volume_per_cation_site_A3": 22.92, "by_element": {"Al": {"coordination": 4.1, "bond_A": 1.954, "bader_charge_e": 2.5}, "Sc": {"coordination": 4.6, "bond_A": 2.113, "bader_charge_e": 1.88}, "Hf": {"coordination": 4.6, "bond_A": 2.089, "bader_charge_e": 2.34}, "Ca": {"coordination": 4.8, "bond_A": 2.263, "bader_charge_e": 1.39}, "N": {"coordination": 4.1, "bond_A": 2.01, "bader_charge_e": -2.24}}}, "gap_eV": {"r²SCAN+rVV10": 1.9, "HSE06": 2.68}}}}, "r²SCAN+rVV10_structure_at_the_top_by_the_layered_hexagonal_structure": {"cell_A": [[10.347, 0.0, 0.0], [0.0, 11.948, 0.0], [0.0, 0.0, 8.898]], "fractional_positions": {"Al": "0.9981 0.0066 0.9625; 0.1599 0.2424 0.9717; 0.9981 0.1573 0.2176; 0.9958 0.0041 0.4664; 0.1607 0.2412 0.4581; 0.9956 0.1581 0.7113; 0.1619 0.9265 0.2166; 0.9928 0.4957 0.4516; 0.9929 0.6725 0.7102; 0.1582 0.9215 0.7115; 0.3311 0.1649 0.2122; 0.5000 0.4125 0.2116; 0.5036 0.2484 0.4587; 0.3350 0.4979 0.9646; 0.5031 0.7555 0.9558; 0.5005 0.9212 0.2176; 0.5068 0.7578 0.4738; 0.5065 0.9194 0.7119; 0.8385 0.2358 0.9622; 0.6699 0.1611 0.2262; 0.6676 0.9994 0.4599; 0.8346 0.2373 0.4672; 0.6684 0.1575 0.7049; 0.8349 0.9277 0.2253; 0.6661 0.5006 0.4614; 0.8295 0.7579 0.4679; 0.6724 0.6773 0.7050; 0.8330 0.9241 0.7036", "Sc": "0.1721 0.4044 0.2183; 0.0003 0.4970 0.9811; 0.1643 0.7566 0.9655; 0.1630 0.7565 0.4682; 0.3281 0.9968 0.9688; 0.5049 0.2460 0.9797; 0.3347 0.0014 0.4666; 0.3335 0.1665 0.7206; 0.5088 0.4120 0.7220; 0.3428 0.6726 0.2175; 0.3417 0.4968 0.4669; 0.3390 0.6731 0.7185; 0.6693 0.9996 0.9735; 0.8262 0.3973 0.2175; 0.8332 0.7650 0.9628; 0.6633 0.6783 0.2272", "Hf": "0.1601 0.4110 0.7166; 0.8320 0.4106 0.7156", "Ca": "0.9955 0.6726 0.2221; 0.6665 0.5102 0.9756", "N": "0.9999 0.0017 0.2400; 0.1628 0.2304 0.2328; 0.0004 0.1643 0.4857; 0.1534 0.4060 0.4810; 0.9960 0.0008 0.7297; 0.1489 0.2409 0.7388; 0.9997 0.1643 0.9843; 0.1762 0.4077 0.9782; 0.9973 0.4844 0.2326; 0.1813 0.7712 0.2323; 0.9861 0.6571 0.4940; 0.1534 0.9289 0.4866; 0.9959 0.5065 0.7317; 0.1564 0.7596 0.7257; 0.9969 0.6675 0.9666; 0.1500 0.9277 0.9836; 0.3340 0.0041 0.2308; 0.5003 0.2457 0.2359; 0.3325 0.1804 0.4807; 0.5138 0.4070 0.4845; 0.3331 0.9897 0.7287; 0.5161 0.2389 0.7343; 0.3216 0.1709 0.9862; 0.4834 0.4141 0.9860; 0.3432 0.4930 0.2348; 0.4999 0.7690 0.2473; 0.3460 0.6724 0.4835; 0.5125 0.9179 0.4861; 0.3311 0.4956 0.7319; 0.5146 0.7605 0.7245; 0.3468 0.6619 0.9743; 0.4963 0.9090 0.9858; 0.6632 0.0016 0.2378; 0.8359 0.2266 0.2461; 0.6650 0.1628 0.4768; 0.8341 0.4068 0.4813; 0.6686 0.9998 0.7281; 0.8314 0.2313 0.7239; 0.6816 0.1686 0.9958; 0.8424 0.3916 0.9764; 0.6565 0.4938 0.2463; 0.8221 0.7751 0.2480; 0.6671 0.6689 0.4844; 0.8330 0.9267 0.4815; 0.6758 0.5146 0.7177; 0.8327 0.7619 0.7159; 0.6603 0.6922 0.9834; 0.8460 0.9329 0.9909"}}, "run_times": ["one route's r²SCAN+rVV10 relaxations and elastic bands in our DFT code, with starts and steps from PET-MAD (96 atoms): 624 s on 8 vCPUs (AMD EPYC 9755).", "a search for paths with PET-MAD, and its r²SCAN+rVV10 saddles in our DFT code, 2 runs (96 atoms): 2,048 to 7,373 s each on 16 vCPUs (AMD EPYC 9755, Intel Xeon 6975P-C).", "r²SCAN+rVV10 single points in our DFT code, with a search for lower electronic states and Bader charges (96 atoms): 852 s on 8 vCPUs (AMD EPYC 9755).", "the phases, bands and saddle relaxed again in r²SCAN, in our DFT code, with steps from PET-MAD (96 atoms): 650 s on 8 vCPUs (AMD EPYC 9755).", "r²SCAN single points in our DFT code, with a search for lower electronic states (96 atoms): 460 s on 8 vCPUs (AMD EPYC 9755).", "the phases, bands and saddle relaxed again in PBEsol, in our DFT code, with steps from PET-MAD (96 atoms): 609 s on 8 vCPUs (AMD EPYC 9755).", "PBEsol single points in our DFT code, with a search for lower electronic states (96 atoms): 92 s on 8 vCPUs (AMD EPYC 9755).", "the phases, bands and saddle relaxed again in LDA, in our DFT code, with steps from PET-MAD (96 atoms): 637 s on 8 vCPUs (AMD EPYC 9755).", "LDA single points in our DFT code, with a search for lower electronic states (96 atoms): 92 s on 8 vCPUs (AMD EPYC 9755).", "HSE06 single points in our DFT code, with a search for lower electronic states (96 atoms): 58 s on one H100.", "r²SCAN+rVV10 single points in our DFT code, with a search for lower electronic states and Berry phases (96 atoms): 594 s on 8 vCPUs (Intel Xeon 6975P-C).", "r²SCAN single points in our DFT code, with a search for lower electronic states and Berry phases (96 atoms): 652 s on 8 vCPUs (AMD EPYC 9755).", "PBEsol single points in our DFT code, with a search for lower electronic states and Berry phases (96 atoms): 140 s on 8 vCPUs (AMD EPYC 9755).", "LDA single points in our DFT code, with a search for lower electronic states and Berry phases (96 atoms): 134 s on 8 vCPUs (AMD EPYC 9755)."]}